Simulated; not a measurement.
{"subject": "Diffusion of one Cu adatom on Al(111) with Zr in a quarter of its top layer", "series": ["Adatoms on Al(111) with Zr in a quarter of its top layer, in which the adatom changes", "Cu adatoms on Al(111), with a solute in a quarter of its top layer, in which the solute changes"], "substrate": "The cell has Al₆₀Zr₄ and one adatom, in 11.28 × 11.28 Å at 60°, and is 22.4 Å high. It was cut from the fcc crystal (a = 3.990 Å in r²SCAN+rVV10), with close-packed rows along x, and its lowest 32 atoms are held. The added element's arrangement is a chosen model, p(2×2), and wasn't compared with others, such as mixed, clustered or misfitted ones. The clean slab was relaxed in each semilocal method, also from one random shake, which found nothing lower by over 0.02 eV. No other reconstruction was tried, whatever the real face does.", "method": {"r²SCAN+rVV10": "Plane-wave PAW in the DFT code, with a cutoff of 450 eV (the middle of a smooth one), 3 × 3 k-points centred on Γ, Gaussian smearing of 0.15 eV extrapolated to zero, and a dipole correction. Sites and saddles were run without spin, unless a test of each found a lower magnetic state. Each site and saddle is converged to 0.03 eV/Å on DFT's own forces, and each saddle's DFT curvature along its path is negative or nearly zero, unless a doubt says otherwise. Forces had an SCF tolerance of 1e-6 eV an atom, which is looser than the default. Each energy had the default, and the program's search for lower electronic states.", "PBEsol": "Converged in the same way at its own lattice constant (+0.6%), with a cutoff of 420 eV. Its points began at r²SCAN+rVV10's, and it had no search of its own for other sites or paths.", "RPBE": "Converged in the same way at its own lattice constant (+1.9%), with a cutoff of 420 eV. Its points began at r²SCAN+rVV10's, and it had no search of its own for other sites or paths.", "search": "The learned potential PET-MAD-S v1.6.0 and then PET-OMAD-S v1.0.0, corrected to this case's 22 r²SCAN+rVV10 points, proposed the structures. From 9 unlike places it found 4 sites and traced 2 paths between sites, and 3 exchanges with one surface atom, of which DFT followed the lowest if it came within about 0.6 eV of the hops. Every energy here is DFT's, but which sites a saddle joins, and the stability of each point in other directions, rest on that corrected potential. An exchange that DFT didn't follow can still end far below the adatom's lowest site.", "left_out": "The energies have no zero-point or thermal part, and no spin–orbit coupling. The cell is neutral, and the surface has no defects but those named."}, "known_errors": ["No measurement on a strained, capped, alloyed or partly covered metal was compared. Against 87 measured barriers on flat faces, mostly of metals, r²SCAN+rVV10's median error is 26% (0.08 eV), more often too high than too low, which misses our mark of 20%. Between cases that share an adatom or a substrate and differ by over 0.1 eV, it has the right order in 169 of 186 pairs, with a mean error of 47% of the mean difference. The measurements have errors too, and those of different laboratories sometimes differ severalfold. On the 67 that all three have, the median errors are 25% in r²SCAN+rVV10, 26% in PBEsol and 19% in RPBE.", "Against 26 measured adsorption energies of metal atoms, nearly all on metals, r²SCAN+rVV10's median error is 26% (0.53 eV; always guessing the measured median gives 15%), and it binds too strongly in 21. That misses our mark of 10%.", "A harder search from other starts, begun on another potential, was made for 24 random cases of this sort. It changed none of 31 barriers by over 0.03 eV, and 2 more had a value in only one of the searches. Rearranged structures are only met by chance, and it met one over 0.1 eV below the usual search's lowest in 1 of those cases. In one its lowest site was 1.6 eV (20%) higher.", "In 15 random cases on flat metals, two more layers with a finer k-mesh and more vacuum changed barriers by a mean of 0.01 eV (2% of their mean size) and at most 0.03 eV, and adsorption energies by a mean of 0.04 eV (1% or less of their mean size) and at most 0.14 eV. In 1 case the larger cell gave no barrier. In one more the two cells' lowest sites were unlike structures, 2.8 eV apart.", "In 11 random cases on flat metals, a wider cell changed barriers by a mean of 0.01 eV (3% of their mean size) and at most 0.07 eV, and adsorption energies by a mean of 0.04 eV (1% of their mean size) and at most 0.11 eV. In one more the two cells' lowest sites were unlike structures, 1.1 eV apart."], "meanings": "An adsorption energy is from the clean slab and the free atom, and is negative where the atom binds. A barrier for hopping is the highest saddle on the lowest route that was found from the adatom's lowest site to a copy of it, less that site's energy. A structure counts as rearranged, and not as a site, if an atom of the slab has left its place, or if the adatom lies over 2 Å below where it would touch the slab from above (by covalent radii).", "doubts": ["Some of these results are doubtful; see the notes after them."], "energies_eV": {"barrier for hopping, in the easiest direction": {"r²SCAN+rVV10": 0.148, "PBEsol": 0.098, "RPBE": 0.09}, "adsorption energy": {"r²SCAN+rVV10": -3.044, "PBEsol": -3.071, "RPBE": -2.338}, "adsorption energy in the rearranged structure": {"r²SCAN+rVV10": -3.888}}, "agreement_between_methods": ["The barrier for hopping spans 0.058 eV among these 3 methods, or 52% of their mean size.", "The adsorption energy spans 0.733 eV among these 3 methods, or 26% of their mean size.", "They agree on the sign of each energy that more than one of them gives."], "rates_per_second": {"about": "At 25, 100, 250 and 400 °C, for crossing one copy of that saddle from the site that its barrier counts from, by transition-state theory with no tunnelling or recrossing. Every method takes r²SCAN+rVV10's prefactors, which treat the adatom alone, on a held slab, as a quantum harmonic oscillator. The prefactors haven't been checked against measurements, and an error of 0.1 eV in a barrier changes a rate 49-fold at 25 °C and 5.6-fold at 400 °C.", "hopping, in the easiest direction": {"prefactor": "3.5e12, 3.5e12, 3.5e12, 3.5e12 (from vibrations of 3.5, 3.5 and 4.9 THz at the site, and 3.3 and 5.1 THz across the saddle)", "note": "The barrier is under 3 kT from 100 °C in RPBE, and from 250 °C in PBEsol, and from 400 °C in r²SCAN+rVV10. The motion is then no longer by separate hops, and the rate is only a scale.", "r²SCAN+rVV10": "1.1e10, 3.5e10, 1.3e11, 2.7e11", "PBEsol": "7.8e10, 1.7e11, 4.0e11, 6.5e11", "RPBE": "1.1e11, 2.1e11, 4.8e11, 7.4e11", "fastest_over_slowest": "9.6, 6.1, 3.6, 2.7"}}, "routes_in_r²SCAN+rVV10": {"barrier for hopping, in the easiest direction": "Routes of this height span the whole plane. On the corrected potential one of them has 4 moves, of 1.6, 1.7, 1.7 and 1.6 Å, and advances by (5.7, 0.0) Å."}, "sites_and_saddles_in_r²SCAN+rVV10": {"lowest site": {"place": "an hcp hollow (above an atom of the second layer)", "nearest_neighbours_A": "3 Al at 2.36", "height_over_the_clean_slab's_outermost_atom_A": 1.48, "most_displaced_atom_of_the_slab": "Al, by 0.16 Å", "adatom's_Hirshfeld_moment_muB": 0.0, "change_in_the_work_function_eV": -0.07, "atoms_around_the_adatom_A": "Cu 0.00 0.00 0.00; Al 1.51 0.87 -1.58; Al -1.53 0.87 -1.57; Al -0.01 -1.76 -1.57; Zr 2.81 -1.63 -1.79; Zr -0.01 3.25 -1.79; Zr -2.83 -1.63 -1.79; Al -0.01 -0.01 -3.85"}, "saddle of the hop": {"energy_over_the_lowest_site_eV": 0.148, "place": "a bridge", "nearest_neighbours_A": "1 Al at 2.37, 1 Zr at 2.54", "height_over_the_clean_slab's_outermost_atom_A": 1.68, "most_displaced_atom_of_the_slab": "Al, by 0.25 Å", "adatom's_Hirshfeld_moment_muB": 0.0, "change_in_the_work_function_eV": -0.12, "adatom's_rough_share_of_the_motion_along_the_path": 0.93, "atoms_around_the_adatom_A": "Cu 0.00 0.00 0.00; Al -1.38 0.02 -1.92; Zr 1.54 0.03 -2.02; Al 0.10 -2.36 -1.47; Al 0.10 2.45 -1.54; Al -2.73 -2.40 -1.66; Al -2.74 2.48 -1.69; Al 2.95 -2.40 -1.68; Al 2.92 2.49 -1.69"}, "rearranged structure": {"energy_over_the_lowest_site_eV": -0.844, "place": "beneath the surface", "nearest_neighbours_A": "1 Al at 2.40, 2 Al at 2.41, 3 Al at 2.43, 1 Zr at 3.20, 1 Zr at 3.21, 1 Zr at 3.22", "height_over_the_clean_slab's_outermost_atom_A": -0.97, "most_displaced_atom_of_the_slab": "Al, by 0.70 Å", "adatom's_Bader_charge_e": -2.32, "adatom's_Hirshfeld_moment_muB": 0.0, "change_in_the_work_function_eV": 0.0, "atoms_around_the_adatom_A": "Cu 0.00 0.00 0.00; Al 1.45 0.83 -1.73; Al -1.47 0.83 -1.72; Al -0.01 -1.69 -1.72; Al -1.55 -0.90 1.63; Al 1.54 -0.90 1.64; Al -0.01 1.78 1.65; Zr 2.71 1.56 0.69; Zr -2.72 1.56 0.69; Zr 0.00 -3.14 0.69; Al -0.01 3.18 -1.11; Al 2.76 -1.61 -1.12; Al -2.79 -1.62 -1.14; Al -0.01 -0.01 -3.84"}}, "clean_surface": {"work_function_eV": {"r²SCAN+rVV10": 4.25, "PBEsol": 4.19, "RPBE": 3.99}, "top_layer's_d_band_centre_from_the_Fermi_level_eV": {"r²SCAN+rVV10": {"Zr": 1.21}}}, "free_atom": {"moment_muB": {"r²SCAN+rVV10": 1.0, "PBEsol": 1.0, "RPBE": 1.0}}, "notes_on_the_results": {"doubts": ["The search met a structure in which the atom has gone beneath the surface, or displaced or reacted with its atoms, and which is 0.84 eV lower in r²SCAN+rVV10. So any barriers are those of a metastable adatom, and the barrier to that structure, which wasn't calculated, may be lower."]}, "run_times": ["r²SCAN+rVV10 relaxation of a bulk metal in the DFT code (1 atoms): 7 s on 8 vCPUs (AMD EPYC).", "r²SCAN+rVV10 relaxation of a clean slab (64 atoms): 116 s on 16 vCPUs (AMD EPYC).", "search for sites and paths on the learned potential PET-MAD-S v1.6.0 (65 atoms): 1,102 s on 8 vCPUs (AMD EPYC).", "r²SCAN+rVV10 single points that steer the search in the DFT code, 4 runs (65 atoms): 12 to 18 s each on one H100.", "search for sites and paths on the learned potential PET-OMAD-S v1.0.0, corrected to the DFT points so far, 3 runs (65 atoms): 61 to 334 s each on 8 vCPUs (AMD EPYC, Intel Xeon).", "r²SCAN+rVV10 points that settle a minimum, and its search for lower states, in the DFT code, 2 runs (65 atoms): 23 to 25 s each on one H100.", "r²SCAN+rVV10 points that settle a saddle, and its search for lower states, in the DFT code, 2 runs (65 atoms): 30 s each on one H100.", "r²SCAN+rVV10 single point of a clean slab, with the search for lower states, in the DFT code (64 atoms): 241 s on 16 vCPUs (AMD EPYC 9755).", "r²SCAN+rVV10 states of a free atom in the DFT code (1 atoms): 31 s on 8 vCPUs (AMD EPYC).", "r²SCAN+rVV10 single points for the adatom's vibrations in the DFT code, 2 runs (65 atoms): 19 s each on one H100.", "PBEsol relaxation of a bulk metal in the DFT code (1 atoms): 5 s on 8 vCPUs (AMD EPYC).", "PBEsol relaxation of a clean slab, 2 runs (64 atoms): 22 to 112 s each on 16 vCPUs (AMD EPYC 9755, Intel Xeon).", "PBEsol single point of a clean slab, with the search for lower states, in the DFT code (64 atoms): 100 s on 16 vCPUs (Intel Xeon).", "PBEsol states of a free atom in the DFT code (1 atoms): 11 s on 8 vCPUs (AMD EPYC).", "PBEsol points that settle a minimum, and its search for lower states, in the DFT code (65 atoms): 20 s on one H100.", "PBEsol points that settle a saddle, and its search for lower states, in the DFT code, 2 runs (65 atoms): 24 to 35 s each on one H100.", "RPBE relaxation of a bulk metal in the DFT code (1 atoms): 6 s on 8 vCPUs (AMD EPYC).", "RPBE relaxation of a clean slab, 2 runs (64 atoms): 22 to 154 s each on 16 vCPUs (Intel Xeon, Intel Xeon 6975P-C).", "RPBE single point of a clean slab, with the search for lower states, in the DFT code (64 atoms): 187 s on 16 vCPUs (AMD EPYC 9755).", "RPBE states of a free atom in the DFT code (1 atoms): 11 s on 8 vCPUs (AMD EPYC).", "RPBE points that settle a minimum, and its search for lower states, in the DFT code (65 atoms): 22 s on one H100.", "RPBE points that settle a saddle, and its search for lower states, in the DFT code, 2 runs (65 atoms): 23 to 25 s each on one H100."]}